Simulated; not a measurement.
{"formula": "LaNi2Si", "space_group": "Cmcm", "property": "orbital make-up of the electronic states", "method": {"name": "r²SCAN, with Löwdin's projections of the states", "program": "our DFT code", "known_error": "In our tests on 61 crystals, our DFT code and VASP agreed within 0.05 eV on a centre and 1 point on a share nine times in ten, but another choice of orbitals often changes a share by 10 to 60% of itself, and typically moves a centre by 0.1 eV, or by 0.3 for an early metal's d and 0.7 for a metal's p."}, "notes": ["Our DFT code projects the states on free atoms' orbitals, made orthogonal by Löwdin's method, and our own script averages over energy, so counts and shares are approximate.", "A shell's centre is the mean energy of the middle 80% of its filled states, over all its element's atoms, and its marks are the means around their 10% and 90% points. Its count includes its share of the bonds, so a formally empty shell has one too.", "Energies are from the Fermi level, and states are counted down to −12 eV, or −17 for La 5d and Si 3p. A shell may have gaps between its marks, so its centre is a mean and needn't be a level. Weight in a distant band can pull a mark far out, and the centre too.", "Densities of states are of both spins, and are converged to about 5%, except beside narrow peaks and in dips. Those at the Fermi level are averaged over about 0.1 eV, so beside a steep edge they take in its tail.", "The rest of the states lies in shells that aren't named, such as most elements' outer s, or in no orbital, as between the atoms. Most metals' empty p shells aren't projected on, so their neighbours' counts and shares take in part of that weight.", "The d shell of La is wide enough to take in part of the neighbours' states, so its weight in the filled states and at the Fermi level can be too high.", "The f shell of La is empty in the free atom, so its count is mixed in from other states, and its weight in the filled states and at the Fermi level depends much on the projection."], "structure": {"cell": {"a": 4.035, "b": 17.114, "c": 3.981}, "sites": [["La", "4c", 0, 0.1022, 0.25], ["Ni", "4c", 0, 0.4579, 0.25], ["Ni", "4c", 0, 0.7515, 0.25], ["Si", "4c", 0, 0.3172, 0.25]], "relaxed_in": "r²SCAN", "starting_structure": "a calculated one from the Open Quantum Materials Database"}, "values": {"filled_shells": {"La 5d": {"electrons_per_atom": 2.3, "centre_eV": -2.65, "lower_mark_eV": -6.6, "upper_mark_eV": -0.5}, "La 4f": {"electrons_per_atom": 0.2, "centre_eV": -1.86, "lower_mark_eV": -4.1, "upper_mark_eV": -0.3}, "Ni 3d": {"electrons_per_atom": 8.9, "centre_eV": -2.11, "lower_mark_eV": -3.4, "upper_mark_eV": -1.0}, "Si 3p": {"electrons_per_atom": 3.0, "centre_eV": -3.44, "lower_mark_eV": -5.6, "upper_mark_eV": -0.9}}, "states_at_the_fermi_level_per_eV_per_atom": 0.67, "mean_states_per_eV_per_atom_in_ranges_from_the_fermi_level": {"−1.5 to 0 eV": 0.93, "−0.3 to 0 eV": 0.58, "0 to 0.3 eV": 0.75, "0 to 1.5 eV": 0.7}, "shares_at_the_fermi_level_percent": {"Ni 3d": 42, "La 5d": 24, "Si 3p": 17, "La 4f": 3, "the rest": 13}, "states_at_the_fermi_level_per_eV_per_atom_of_its_element": {"La 5d": 0.64, "La 4f": 0.085, "Ni 3d": 0.56, "Si 3p": 0.46}}, "ground_state": {"method": "r²SCAN", "program": "our DFT code", "energy_above_hull_meV_per_atom": 40, "magnetic_order": "none"}, "notes_on_the_results": {"notes": ["Within 1.5 eV of the Fermi level the density of states, per eV and atom and averaged over about 0.1 eV, is highest (1.92) at the lower end of that range. Within 1.5 eV of the Fermi level it is lowest (0.50) at the upper end of that range.", "The remaining notes are on the crystal's structure and ground state.", "The crystal lies 40 meV per atom above another structure of this formula, a measured one (COD 7245810) in space group R-3m."]}, "run_times": {"this_property": ["Our DFT code, r²SCAN single point with density of states (8 atoms, 9×9×9 k-mesh, 17×17×17 k-mesh for the density of states): 24 s on 16 vCPUs (AMD EPYC)."]}}